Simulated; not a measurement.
{"molecule": "Ni(MeCp)F", "what": "How fluoro(methylcyclopentadienyl)nickel ionises, takes up an electron and breaks into ions, in the gas", "formula": "C6H7FNi", "ligands": {"MeCp": "methylcyclopentadienyl"}, "about": "Each species is calculated as one molecule in vacuum, in its lowest form found. Molecules are chosen to fill series, and some have never been made.", "series": ["The ions of NiFX, in the gas", "The ions of Ni(MeCp)X, in the gas", "The ions of Ni(MeCp)₂₋ₙFₙ, in the gas", "Ions by the loss of X from NiFX, in the gas", "Ions by the loss of MeCp from Ni(MeCp)X, in the gas", "Ions by the loss of F from NiFX, in the gas", "Ions by the loss of X from Ni(MeCp)X, in the gas"], "method": {"program": "PySCF 2.15.1, with density fitting. Our own code converges most of its orbitals, by direct minimisation, moves the atoms, and does some of its sums in a faster order.", "structures": "Relaxed in ωB97X-D3(BJ) and def2-TZVP (def2-SVP on C and H past 12 atoms), with core potentials beyond Kr, and with diffuse s and p functions for an anion. Differences of its forces gave the harmonic vibrations. Hirshfeld's charges and spins rest on spherical, spin-restricted Hartree–Fock atoms in their ground configurations, with fractional fillings.", "search": "A neutral's shapes, conformers and spins were searched with the learned potential OrbMol-v2, and then with DFT. Each ion was relaxed in its likely spins, first in def2-SVP, from the neutral's structure, from forms that the potential proposed and, with up to 8 atoms, from stretched and bent ones. It's the lowest form that any start reached, even if its bonds changed. Other isomers weren't searched for, and may lie lower.", "energies": "Differences of single points on those structures, with all electrons and scalar relativity (X2C), in x2c-TZVPPall with diffuse s, p and d functions (on H, x2c-TZVPall with a diffuse s). Each electronic state is the lowest found in ωB97X-D3(BJ), and the other methods start from it. Open shells are unrestricted, and so is a singlet where that was found to lower it. The main method is ωB97M-V, whose VV10 term is added after convergence, and B2GP-PLYP is a double hybrid. Each species has the spin that is lowest in ωB97M-V, unless all three other functionals put another lower. PBE0, and r²SCAN more so, tend to spread a hole or an extra electron too widely, which makes such ions too stable. An anion counts only if it holds its electron, in ωB97M-V and at its own structure, since the energy of one that doesn't depends on the basis.", "CCSD(T)": "On BHandHLYP's determinant of the same state, in x2c-QZVPPall with diffuse s to f functions (on H, x2c-TZVPPall with diffuse s and p). The empty orbitals are cut to the natural ones with fillings over about 10⁻⁴, and MP2 adds the rest. The valence is correlated, with the outer core of groups 1 to 12 and the filled d shell of groups 13 and 14. It isn't extrapolated to a complete basis.", "shared_terms": "Every method's value includes the same spin–orbit shift, from two-component X2C with Boettger's screening, in a split-valence basis, with 30% exact and 70% non-collinear Slater exchange, whose spin part is scaled where a transition metal's spin would otherwise change. In tests that scaling itself lowered a state by up to 0.14 eV (2% of an ionisation energy), and which states had it isn't recorded. The shift can also miss much of a degenerate level's lowering, which matters most in small radicals of heavy metals. Adiabatic values and thresholds are for 0 K, with the same unscaled zero-point energies. Vertical ones have none. An affinity is positive where the anion lies below the neutral.", "neutrals_whose_search_was_refined_in_PBE0-D3(BJ)_in_dft": ["Ni(MeCp)F", "NiF", "MeCp", "Ni(MeCp)"]}, "checks_against_measurements": ["On 24 measured vertical ionisation energies of transition metals' compounds (d⁰ and d¹⁰ halides and oxides, metallocenes and two carbonyls), ωB97M-V is off by a mean of 0.22 eV (2.3%), which passes the limit of 5% that was set beforehand, as do its trends. It had no case like this one, so this counts as unchecked.", "On 23 measured adiabatic ionisation energies of transition metals' compounds (small oxides, carbonyls, Cp compounds and three monofluorides), ωB97M-V is off by a mean of 0.22 eV (2.9%), which passes the limit of 5% that was set beforehand, as do its trends. It had no case like this one, so this counts as unchecked.", "On 36 measured adiabatic electron affinities of transition metals' compounds (mostly oxides and carbonyls, with only two halides), ωB97M-V is off by a mean of 0.20 eV (9.8%), which passes the limit of 12% that was set beforehand, as do its trends. It had no case like this one, so this counts as unchecked.", "On 14 measured vertical detachment energies (two thirds of them of metal halides' closed-shell anions), ωB97M-V is off by a mean of 0.13 eV (2.7%), but that is too few to judge. It gave no value for 1 more. Its mean signed error is -2.0%, and its largest is 0.22 eV. Its differences between related molecules are 17% off, and 5 of the 5 that are clearly not zero have the right sign. The other methods' mean errors are PBE0-D3(BJ) 11.1% on 14, r²SCAN-D4 15.0% on 14, B2GP-PLYP-D3(BJ) 5.4% on 14, CCSD(T) 1.2% on 14.", "On 16 measured thresholds of dissociative ionisation (of halomethanes, three hydrides and three carbonyls), ωB97M-V is off by a mean of 0.25 eV (2.1%), which passes the limit of 3% that was set beforehand, as do its trends. It had no case like this one, so this counts as unchecked.", "Vertical affinities and the other thresholds have no check of their own."], "check_of_the_search": "120 of these molecules, of up to 25 atoms, were drawn at random and calculated again from other starts, with twice the search. Of 63 main-group ones, 59 kept their ionisation energies and adiabatic affinity within 0.05 eV (about 0.5% of an ionisation energy), and in 1 a value changed by over 0.2 eV or only one search found the ion. Of 57 with a transition metal, 54 kept their ionisation energies and adiabatic affinity within 0.05 eV (about 0.5% of an ionisation energy), and in none a value changed by over 0.2 eV or only one search found the ion.", "check_in_a_second_code": "Psi4 1.11 repeated ωB97M-V's single points for 56 small molecules drawn at random, from its own first guess and with no search for the electronic state. Of 99 adiabatic ionisation energies and affinities, 88 agree within 0.02 eV (about 0.2% of an ionisation energy, or 1% of an affinity), and 9 differ by over 0.1 eV. In 8 of those Psi4's total energies are the higher, as they would be if it stopped in a higher state. The median difference is 0.3 meV. ", "doubts": ["Some of these results are doubtful; see the notes after them."], "ionisation": {"vertical_ionisation_energy": {"eV": {"ωB97M-V": 8.57, "PBE0-D3(BJ)": 8.51, "r²SCAN-D4": 8.22, "B2GP-PLYP-D3(BJ)": 8.71, "CCSD(T)": 8.57}, "agreement": "They agree on its sign, and span 0.49 eV (6% of ωB97M-V's).", "of_which_eV": {"spin–orbit": 0.0}}, "adiabatic_ionisation_energy": {"eV": {"ωB97M-V": 8.31, "PBE0-D3(BJ)": 8.24, "r²SCAN-D4": 7.94, "B2GP-PLYP-D3(BJ)": 8.45, "CCSD(T)": 8.3}, "agreement": "They agree on its sign, and span 0.51 eV (6% of ωB97M-V's).", "of_which_eV": {"zero-point": -0.01, "spin–orbit": 0.0}}, "the_ion's_relaxation_from_the_neutral's_structure_in_ωB97M-V_eV": -0.25, "the_orbital_that_is_emptied_in_ωB97M-V": {"percent_on": {"C 2p": 83, "Ni 3d": 9, "H 1s": 4}, "rms_radius_Å": 1.9, "without_that_electron_it_is_a": "doublet"}}, "attachment": {"vertical_electron_affinity": {"eV": {"ωB97M-V": 0.94, "PBE0-D3(BJ)": 0.83, "r²SCAN-D4": 0.85, "B2GP-PLYP-D3(BJ)": 1.56, "CCSD(T)": 1.08}, "agreement": "They agree on its sign, and span 0.73 eV (78% of ωB97M-V's).", "of_which_eV": {"spin–orbit": 0.04}}, "adiabatic_electron_affinity": {"eV": {"ωB97M-V": 1.16, "PBE0-D3(BJ)": 1.07, "r²SCAN-D4": 1.02, "B2GP-PLYP-D3(BJ)": 1.81, "CCSD(T)": 1.18}, "agreement": "They agree on its sign, and span 0.79 eV (68% of ωB97M-V's).", "of_which_eV": {"zero-point": 0.07, "spin–orbit": 0.0}}, "anion's_vertical_detachment_energy": {"eV": {"ωB97M-V": 1.83, "PBE0-D3(BJ)": 1.69, "r²SCAN-D4": 1.66, "B2GP-PLYP-D3(BJ)": 2.44, "CCSD(T)": 1.95}, "agreement": "They agree on its sign, and span 0.78 eV (43% of ωB97M-V's).", "of_which_eV": {"spin–orbit": 0.0}}, "the_ion's_relaxation_from_the_neutral's_structure_in_ωB97M-V_eV": -0.19, "the_extra_electron's_orbital_in_the_relaxed_anion_in_ωB97M-V": {"percent_on": {"Ni 3d": 73, "C 2p": 13, "Ni 4s": 11}, "rms_radius_Å": 1.4, "without_that_electron_it_is_a": "triplet"}}, "breaking": {"a_threshold_is": "The least energy that an electron has to bring, for two parts at rest in their lowest forms. An ion can appear later than that, since no barrier or rate of breaking is calculated, and attachment happens only at the molecule's resonances, which aren't calculated either. A negative threshold means that the step gives out energy. To break a bond into neutrals or an ion pair, an electron usually has to excite the molecule first, which can take several eV more than the energy given. Only the breaks that are listed were calculated, and another, such as one within a ligand or the loss of H2 or HX, may need less.", "breaks": [{"parts": [{"species": "NiF", "name": "nickel monofluoride", "spins": {"NiF": "doublet", "NiF⁺": "triplet", "NiF⁻": "triplet"}, "in_ωB97M-V_eV": {"adiabatic ionisation energy": 9.22, "adiabatic electron affinity": 1.43}}, {"species": "MeCp", "name": "methylcyclopentadienyl radical", "spins": {"MeCp": "doublet", "MeCp⁺": "triplet", "MeCp⁻": "singlet"}, "in_ωB97M-V_eV": {"adiabatic ionisation energy": 8.0, "adiabatic electron affinity": 1.6}}], "thresholds": [{"bond dissociation energy at 0 K": "Ni(MeCp)F → NiF + MeCp", "eV": {"ωB97M-V": 3.49, "PBE0-D3(BJ)": 3.63, "r²SCAN-D4": 3.84, "B2GP-PLYP-D3(BJ)": 3.11, "CCSD(T)": 3.99}, "agreement": "They agree on its sign, and span 0.88 eV (25% of ωB97M-V's).", "of_which_eV": {"zero-point": -0.13, "spin–orbit": -0.04}}, {"dissociative ionisation": "e⁻ + Ni(MeCp)F → NiF⁺ + MeCp + 2 e⁻", "eV": {"ωB97M-V": 12.71, "PBE0-D3(BJ)": 12.74, "r²SCAN-D4": 12.99, "B2GP-PLYP-D3(BJ)": 12.72, "CCSD(T)": 13.21}, "agreement": "They agree on its sign, and span 0.50 eV (4% of ωB97M-V's).", "of_which_eV": {"zero-point": -0.12, "spin–orbit": -0.02}, "dissociation_energy_of_Ni(MeCp)F⁺_into_these_in_ωB97M-V_eV": 4.4}, {"dissociative ionisation": "e⁻ + Ni(MeCp)F → NiF + MeCp⁺ + 2 e⁻", "eV": {"ωB97M-V": 11.49, "PBE0-D3(BJ)": 11.54, "r²SCAN-D4": 11.68, "B2GP-PLYP-D3(BJ)": 10.99, "CCSD(T)": 12.07}, "agreement": "They agree on its sign, and span 1.08 eV (9% of ωB97M-V's).", "of_which_eV": {"zero-point": -0.1, "spin–orbit": -0.04}, "dissociation_energy_of_Ni(MeCp)F⁺_into_these_in_ωB97M-V_eV": 3.18}, {"dissociative attachment": "e⁻ + Ni(MeCp)F → NiF⁻ + MeCp", "eV": {"ωB97M-V": 2.06, "PBE0-D3(BJ)": 2.11, "r²SCAN-D4": 2.2, "B2GP-PLYP-D3(BJ)": 2.15, "CCSD(T)": 2.58}, "agreement": "They agree on its sign, and span 0.52 eV (25% of ωB97M-V's).", "of_which_eV": {"zero-point": -0.14, "spin–orbit": -0.02}, "dissociation_energy_of_Ni(MeCp)F⁻_into_these_in_ωB97M-V_eV": 3.22}, {"dissociative attachment": "e⁻ + Ni(MeCp)F → NiF + MeCp⁻", "eV": {"ωB97M-V": 1.88, "PBE0-D3(BJ)": 2.09, "r²SCAN-D4": 2.33, "B2GP-PLYP-D3(BJ)": 1.46, "CCSD(T)": 2.33}, "agreement": "They agree on its sign, and span 0.87 eV (46% of ωB97M-V's).", "of_which_eV": {"zero-point": -0.15, "spin–orbit": -0.04}, "dissociation_energy_of_Ni(MeCp)F⁻_into_these_in_ωB97M-V_eV": 3.05}, {"ion pair": "e⁻ + Ni(MeCp)F → NiF⁻ + MeCp⁺ + e⁻", "eV": {"ωB97M-V": 10.06, "PBE0-D3(BJ)": 10.01, "r²SCAN-D4": 10.04, "B2GP-PLYP-D3(BJ)": 10.03, "CCSD(T)": 10.66}, "agreement": "They agree on its sign, and span 0.65 eV (6% of ωB97M-V's).", "of_which_eV": {"zero-point": -0.11, "spin–orbit": -0.02}}]}, {"parts": [{"species": "Ni(MeCp)", "name": "(methylcyclopentadienyl)nickel", "spins": {"Ni(MeCp)": "doublet", "Ni(MeCp)⁺": "triplet", "Ni(MeCp)⁻": "triplet"}, "in_ωB97M-V_eV": {"adiabatic ionisation energy": 6.71, "adiabatic electron affinity": 0.61}}, {"species": "F", "name": "fluorine atom", "spins": {"F": "doublet", "F⁺": "triplet", "F⁻": "singlet"}, "in_ωB97M-V_eV": {"adiabatic ionisation energy": 17.43, "adiabatic electron affinity": 3.34}}], "thresholds": [{"bond dissociation energy at 0 K": "Ni(MeCp)F → Ni(MeCp) + F", "eV": {"ωB97M-V": 5.18, "PBE0-D3(BJ)": 5.23, "r²SCAN-D4": 5.6, "B2GP-PLYP-D3(BJ)": 4.69, "CCSD(T)": 5.29}, "agreement": "They agree on its sign, and span 0.91 eV (18% of ωB97M-V's).", "of_which_eV": {"zero-point": -0.09, "spin–orbit": -0.03}}, {"dissociative ionisation": "e⁻ + Ni(MeCp)F → Ni(MeCp)⁺ + F + 2 e⁻", "eV": {"ωB97M-V": 11.89, "PBE0-D3(BJ)": 11.77, "r²SCAN-D4": 11.97, "B2GP-PLYP-D3(BJ)": 11.88, "CCSD(T)": 12.02}, "agreement": "They agree on its sign, and span 0.25 eV (2% of ωB97M-V's).", "of_which_eV": {"zero-point": -0.03, "spin–orbit": 0.0}, "dissociation_energy_of_Ni(MeCp)F⁺_into_these_in_ωB97M-V_eV": 3.58}, {"dissociative ionisation": "e⁻ + Ni(MeCp)F → Ni(MeCp) + F⁺ + 2 e⁻", "eV": {"ωB97M-V": 22.61, "PBE0-D3(BJ)": 22.66, "r²SCAN-D4": 23.12, "B2GP-PLYP-D3(BJ)": 22.06, "CCSD(T)": 22.62}, "agreement": "They agree on its sign, and span 1.06 eV (5% of ωB97M-V's).", "of_which_eV": {"zero-point": -0.09, "spin–orbit": -0.03}, "dissociation_energy_of_Ni(MeCp)F⁺_into_these_in_ωB97M-V_eV": 14.3}, {"dissociative attachment": "e⁻ + Ni(MeCp)F → Ni(MeCp)⁻ + F", "eV": {"ωB97M-V": 4.57, "PBE0-D3(BJ)": 4.48, "r²SCAN-D4": 4.7, "B2GP-PLYP-D3(BJ)": 3.98, "CCSD(T)": 4.55}, "agreement": "They agree on its sign, and span 0.72 eV (16% of ωB97M-V's).", "of_which_eV": {"zero-point": -0.15, "spin–orbit": -0.04}, "dissociation_energy_of_Ni(MeCp)F⁻_into_these_in_ωB97M-V_eV": 5.73}, {"dissociative attachment": "e⁻ + Ni(MeCp)F → Ni(MeCp) + F⁻", "eV": {"ωB97M-V": 1.85, "PBE0-D3(BJ)": 2.01, "r²SCAN-D4": 2.31, "B2GP-PLYP-D3(BJ)": 1.33, "CCSD(T)": 1.95}, "agreement": "They agree on its sign, and span 0.98 eV (53% of ωB97M-V's).", "of_which_eV": {"zero-point": -0.09, "spin–orbit": -0.03}, "dissociation_energy_of_Ni(MeCp)F⁻_into_these_in_ωB97M-V_eV": 3.01}, {"ion pair": "e⁻ + Ni(MeCp)F → Ni(MeCp)⁺ + F⁻ + e⁻", "eV": {"ωB97M-V": 8.56, "PBE0-D3(BJ)": 8.55, "r²SCAN-D4": 8.68, "B2GP-PLYP-D3(BJ)": 8.52, "CCSD(T)": 8.68}, "agreement": "They agree on its sign, and span 0.16 eV (2% of ωB97M-V's).", "of_which_eV": {"zero-point": -0.03, "spin–orbit": 0.0}}]}], "notes": ["In ωB97M-V the lowest dissociative ionisation here is e⁻ + Ni(MeCp)F → NiF + MeCp⁺ + 2 e⁻, at 11.49 eV. Another is lower in CCSD(T).", "In ωB97M-V the lowest dissociative attachment here is e⁻ + Ni(MeCp)F → Ni(MeCp) + F⁻, at 1.85 eV. Another is lower in r²SCAN-D4."]}, "structures": [{"species": "Ni(MeCp)F", "spin": "triplet", "⟨S²⟩_in_ωB97M-V": 2.01, "spins_relaxed": ["singlet", "triplet"], "electronic_energies_of_other_low_spins_over_this_one_eV": {"singlet": {"ωB97M-V": 0.53, "PBE0-D3(BJ)": 0.48, "r²SCAN-D4": 0.41, "B2GP-PLYP-D3(BJ)": 0.55, "note": "This is a mixture of spins (⟨S²⟩ is 1.00 in ωB97M-V), so the pure singlet's gap may differ much. It's probably about twice as large."}}, "in_ωB97X-D3(BJ)": {"parts": [{"part": "Ni", "count": 1, "Hirshfeld_charge_e": 0.33, "Hirshfeld_spin": 1.51}, {"part": "MeCp", "count": 1, "distances_Å": {"Ni–C": [2.149, 2.149, 2.15, 2.151, 2.165]}, "Hirshfeld_charge_e": 0.03, "Hirshfeld_spin": 0.36}, {"part": "F", "count": 1, "distances_Å": {"Ni–F": 1.766}, "Hirshfeld_charge_e": -0.35, "Hirshfeld_spin": 0.13}], "angles_degrees": {"F–Ni–MeCp": [174]}, "zero_point_energy_eV": 3.101, "atoms_Å": "Ni 0.000 0.000 0.000; C 1.982 0.066 -0.832; C 1.056 -0.244 -1.874; C 0.813 0.558 -3.120; C 0.414 -1.468 -1.516; C 0.945 -1.911 -0.269; C 1.916 -0.961 0.155; H 2.616 0.953 -0.794; H -0.221 0.439 -3.474; H 1.487 0.229 -3.928; H 0.995 1.629 -2.945; H -0.366 -1.965 -2.093; H 0.641 -2.804 0.277; H 2.489 -0.997 1.081; F -1.278 0.995 0.703"}}, {"species": "Ni(MeCp)F⁺", "spin": "doublet", "⟨S²⟩_in_ωB97M-V": 1.17, "spins_relaxed": ["doublet", "quartet"], "starts_relaxed": {"by the learned potential": 40, "by DFT": 4}, "in_ωB97X-D3(BJ)": {"parts": [{"part": "Ni", "count": 1, "Hirshfeld_charge_e": 0.47, "Hirshfeld_spin": 1.23}, {"part": "MeCp", "count": 1, "distances_Å": {"Ni–C": [2.093, 2.138, 2.139, 2.156, 2.157]}, "Hirshfeld_charge_e": 0.79, "Hirshfeld_spin": -0.38}, {"part": "F", "count": 1, "distances_Å": {"Ni–F": 1.709}, "Hirshfeld_charge_e": -0.26, "Hirshfeld_spin": 0.15}], "angles_degrees": {"F–Ni–MeCp": [148]}, "zero_point_energy_eV": 3.089, "atoms_Å": "Ni 0.000 0.000 0.000; C 1.974 0.091 -0.818; C 0.973 -0.206 -1.841; C 0.664 0.616 -3.029; C 0.360 -1.489 -1.492; C 0.932 -1.922 -0.302; C 1.939 -0.935 0.120; H 2.596 0.987 -0.791; H -0.375 0.479 -3.359; H 1.324 0.269 -3.849; H 0.876 1.679 -2.856; H -0.434 -1.978 -2.059; H 0.670 -2.827 0.251; H 2.536 -1.000 1.033; F -1.199 1.217 -0.030"}}, {"species": "Ni(MeCp)F⁻", "spin": "doublet", "⟨S²⟩_in_ωB97M-V": 0.76, "spins_relaxed": ["doublet", "quartet"], "starts_relaxed": {"by the learned potential": 22, "by DFT": 3}, "in_ωB97X-D3(BJ)": {"parts": [{"part": "Ni", "count": 1, "Hirshfeld_charge_e": 0.05, "Hirshfeld_spin": 0.93}, {"part": "MeCp", "count": 1, "distances_Å": {"Ni–C": [2.041, 2.26, 2.263, 2.667, 2.669]}, "Hirshfeld_charge_e": -0.59, "Hirshfeld_spin": 0.04}, {"part": "F", "count": 1, "distances_Å": {"Ni–F": 1.843}, "Hirshfeld_charge_e": -0.46, "Hirshfeld_spin": 0.03}], "angles_degrees": {"F–Ni–MeCp": [158]}, "zero_point_energy_eV": 3.032, "atoms_Å": "Ni 0.000 0.000 0.000; C 2.174 -0.246 -0.567; C 1.191 -0.509 -1.578; C 0.982 0.275 -2.848; C 0.609 -1.780 -1.257; C 1.304 -2.325 -0.133; C 2.259 -1.388 0.289; H 2.830 0.629 -0.540; H -0.049 0.159 -3.220; H 1.668 -0.059 -3.650; H 1.156 1.351 -2.684; H -0.149 -2.293 -1.855; H 1.065 -3.268 0.366; H 2.896 -1.472 1.173; F -1.229 0.747 1.153"}}], "notes_on_the_results": {"doubts": ["ωB97M-V is 0.61 eV from CCSD(T) for e⁻ + Ni(MeCp)F → NiF⁻ + MeCp⁺ + e⁻ (and over 0.35 eV for 5 more thresholds), so the main value is unsure.", "The double hybrid lies 0.65 eV outside the other functionals' range for the adiabatic electron affinity (and over 0.6 eV for the anion's vertical detachment energy and the vertical electron affinity). Either side may be wrong, as where one determinant describes a species badly.", "In ωB97M-V, Ni(MeCp)F⁺ is a mixture of spins (⟨S²⟩ is 1.17, against 0.75 for a pure doublet), and no energy is corrected for that.", "In r²SCAN-D4, NiF slid away from the electronic state that it started in.", "The methods disagree on the spin of NiF⁻: the singlet is lower in B2GP-PLYP-D3(BJ), by up to 0.20 eV. The relaxed NiF⁻ is taken as the triplet in every method.", "In ωB97M-V and CCSD(T), NiF⁻ slid away from the electronic state that it started in.", "The methods disagree on the spin of MeCp⁺: the singlet is lower in ωB97M-V, by up to 0.04 eV. The relaxed MeCp⁺ is taken as the triplet in every method.", "The methods disagree on the spin of Ni(MeCp)⁺: the singlet is lower in B2GP-PLYP-D3(BJ), by up to 0.11 eV. The relaxed Ni(MeCp)⁺ is taken as the triplet in every method.", "The singlet of Ni(MeCp)⁻ lies too close to its triplet to be sure of its spin.", "In ωB97M-V, Ni(MeCp)F⁺ at the neutral's structure is a mixture of spins (⟨S²⟩ is 1.28, against 0.75 for a pure doublet), and no energy is corrected for that."]}, "run_times": ["ωB97X-D3(BJ) relaxations of a neutral species, with its vibrations, and its single points in four functionals and with spin–orbit coupling, and its ions at that structure, its Hartree–Fock orbitals and its dipole in small fields, in PySCF, 2 runs (14 to 15 atoms): 1,787 to 2,002 s each on 8 vCPUs (AMD EPYC, Intel Xeon).", "CCSD(T) in a quadruple-zeta basis, in PySCF, 12 runs (14 to 15 atoms): 3,182 to 15,350 s each on 32 vCPUs (AMD EPYC, Intel Xeon).", "search over the ions' shapes, conformers and spins, with the learned potential OrbMol-v2, 3 runs (13 to 15 atoms): 54 to 146 s each on 4 vCPUs (AMD EPYC).", "ωB97X-D3(BJ) relaxations of a cation, with its vibrations, and its single points in four functionals and with spin–orbit coupling, in PySCF, 2 runs (14 to 15 atoms): 1,284 to 1,602 s each on 8 vCPUs (AMD EPYC, Intel Xeon).", "ωB97X-D3(BJ) relaxations of an anion, with its vibrations, and its single points in four functionals and with spin–orbit coupling, in PySCF, 2 runs (14 to 15 atoms): 1,949 to 2,474 s each on 8 vCPUs (AMD EPYC).", "ωB97X-D3(BJ) relaxations of a neutral species, with its vibrations, and its single points in four functionals and with spin–orbit coupling, and its ions at that structure, its Hartree–Fock orbitals and its dipole in small fields, in PySCF, 3 runs (1 to 13 atoms): 14 to 669 s each on 4 vCPUs (AMD EPYC, Intel Xeon).", "CCSD(T) in a quadruple-zeta basis, in PySCF, 9 runs (2 to 13 atoms): 54 to 767 s each on 8 vCPUs (AMD EPYC, Intel Xeon).", "ωB97X-D3(BJ) relaxations of a cation, with its vibrations, and its single points in four functionals and with spin–orbit coupling, in PySCF, 3 runs (1 to 13 atoms): 10 to 481 s each on 4 vCPUs (AMD EPYC, Intel Xeon).", "ωB97X-D3(BJ) relaxations of an anion, with its vibrations, and its single points in four functionals and with spin–orbit coupling, in PySCF, 3 runs (1 to 13 atoms): 13 to 534 s each on 4 vCPUs (AMD EPYC).", "CCSD(T) in a quadruple-zeta basis, in PySCF, 3 runs (1 atoms): 7 to 8 s each on 4 vCPUs (AMD EPYC)."]}